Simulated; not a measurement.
{"formula": "MnBi", "space_group": "P6_3/mmc", "property": "electric field gradients and quadrupole couplings", "method": {"name": "r²SCAN", "program": "dft", "known_error": "In our tests on 74 crystals, none a known magnet or with a U, 83 quadrupole couplings lay typically 10% from the measured ones, but small ones can be far off, and in four salts with nearly degenerate d orbitals Fe's Mössbauer splittings were mostly 1.6 to 3 times too large."}, "notes": ["The gradients are for atoms at rest. Vzz is the tensor's principal value of largest size. A coupling is the size of eQVzz/h, for the isotope's tabulated quadrupole moment Q (Stone, IAEA, INDC(NDS)-0833, 2021, and for Bi arXiv:2503.19488). The gradients are calculated with harder PAW data than usual, which can change the gradients at elements other than Bi by about a tenth.", "Spin–orbit coupling is left out, which can move the gradients at and beside Bi. In our tests it moved some heavy elements' by next to nothing, and Bi's in Bi₂Se₃ by over half.", "The gradients are those of the magnetic state, whose order, uneven filling of the orbitals or slight distortion can give a site a gradient or an asymmetry that the structure's symmetry forbids. Where it makes a site's atoms differ, the largest is given. An NQR line leaves out the hyperfine field of that order, which would split it.", "The remaining notes are on the crystal's structure and ground state.", "r²SCAN can give a metal moments that are too large, or that the real one lacks, and can choose the wrong order.", "r²SCAN's large moments on Mn made several metals' volumes over 5% too large in our tests."], "caution": "Some of these results are doubtful; see the notes after them.", "structure": {"cell": {"a": 4.305, "c": 6.062}, "sites": [["Mn", "2a", 0, 0, 0], ["Bi", "2c", "1/3", "2/3", 0.25]], "relaxed_in": "r²SCAN", "starting_structure": "a measured one from the Crystallography Open Database"}, "values": {"sites": {"Mn": {"Vzz_1e21_V_per_m2": -1.84, "asymmetry": 0.0, "isotope": "55Mn", "quadrupole_coupling_size_MHz": 14.7, "highest_NQR_line_MHz": 4.4}, "Bi": {"Vzz_1e21_V_per_m2": 4.43, "asymmetry": 0.0, "Vzz_axis": "along c", "isotope": "209Bi", "quadrupole_coupling_size_MHz": 45.2, "highest_NQR_line_MHz": 7.54}}}, "ground_state": {"method": "r²SCAN", "program": "dft", "energy_above_hull_meV_per_atom": 0, "magnetic_order": "ferromagnetic"}, "notes_on_the_results": {"notes": ["At Bi, a coarser mesh of k-points changes the gradient by 7%.", "By Löwdin's projections, Bi's p orbital along the axis of Vzz holds 1.28 electrons, and the two across it 1.30 each on average. These counts move charge from anions to cations, so they compare only between sites with like neighbours, and to about 0.03 electron. In our tests an imbalance of under 0.2 electron followed the gradient poorly.", "At Mn, a coarser mesh of k-points may change the gradient by up to a quarter, or by 0.04 × 10²¹ V/m² where it is small."]}, "run_times": {"this_property": ["r²SCAN single point with electric field gradients, 2 runs (4 atoms, spin-polarised, 800 eV cutoff): 44 s (5,054 k-points) and 73 s (12,844 k-points) on 16 vCPUs (AMD EPYC).", "r²SCAN single point (4 atoms, 2,816 k-points, spin-polarised): 2.1 min on 4 vCPUs (Intel Xeon).", "Together these used 40 vCPU-minutes."]}}